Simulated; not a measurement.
{"material": "amorphous SiO₂/largely crystalline HfO₂ with an oxide layer of 75% Ho and 25% Ti", "family": "dipole layers between amorphous silica and largely crystalline hafnia", "design": {"dopant": "Ti", "codopant": "Ho", "share": 75}, "added_cations_1e14_per_cm2": {"Ho": 5.44, "Ti": 1.81}, "method": "Learned potentials made this structure. NEP89 quenched the two films, and PET-MAD relaxed them, and then, with every mass set to 25 u, melted the middle of the stack at 5000 K, held it at 3200 K for 4.5 ps, cooled it to 1400 K in 9 ps and then to 100 K, and relaxed it. r²SCAN in our DFT code at 500 eV (PAW, Γ point, dipole correction) then relaxed it for up to 12 steps, towards 0.12 eV/Å. Atoms tagged 0 stayed where the potentials put them, and those tagged 2 moved as one body. The undoped stacks' and crystalline oxides' values were calculated beforehand in our DFT code, with the same PAW files. A threshold shift is the vacuum step of a blank, which is the same stack with a layer of HfO₂, less this stack's. The learned potential is poor for open 4f shells, so it melted Y in place of Ho, and only the DFT relaxation tells the two apart. There Ho is trivalent, with its 4f electrons held in the core, so their levels are left out of the gap.", "check_against_measurements": "This method missed its check: for six elements, differences between mean shifts were 0.32 V off, where 0.25 was allowed and predicting no change gives 0.44. That supports a large change's direction, and not its size. The other quantities are unchecked. No measured shift was compared for Ho. Measured with Ti alone, in other stacks: about +0.25 V for 1 nm of its oxide (Maeng et al., Applied Physics Letters 96, 082905, 2010).", "limits": "There is no silicon channel, gate metal or fixed charge, and the layer was put at the interface by hand. The potentials have no explicit long-range electrostatics. PET-MAD's energies favour large dipoles more than r²SCAN's do, so it probably exaggerates differences between layers. The slab's free faces can set its gap. The melt's height is fixed by an assumed volume for each oxide, which the added thickness mostly repeats.", "note": "This is one small glass. Its step scatters from glass to glass by 0.6 to 1.2 V, depending on the layer, so only the mean of many is a prediction. A state's shares are as our DFT code divides it among the atoms, and another division would give other shares.", "caution": "Some of these results are doubtful; see the notes after them.", "zero_of_the_shifts": "The blank only adds HfO₂ to HfO₂, which should shift nothing, yet its vacuum step lies 0.26 ± 0.05 V from that of the stack with no layer, for an unknown cause. So the zero of these shifts is unsure by about that much, and those from the blank were mostly more negative than the measured ones. This layer's mean shift is negative from the blank and positive from the stack with no layer, so the calculation doesn't show which way it moves a threshold.", "threshold_shift_of_all_cells_V": {"mean": -0.199, "standard_error": 0.074, "cells": 127, "mean_from_the_stack_with_no_layer": 0.061}, "r2SCAN": {"vacuum_step_hafnia_less_silica_eV": -1.94, "slab_gap_eV": 3.19, "highest_filled_state_shares": {"Si": 0.03, "O": 0.95, "Hf": 0.0, "Ho": 0.02, "Ti": 0.0}, "lowest_empty_state_shares": {"Si": 0.01, "O": 0.21, "Hf": 0.02, "Ho": 0.01, "Ti": 0.75}, "threshold_shift_V": 0.087, "largest_force_left_eV_per_angstrom": 0.099, "dopants": {"Ho": {"effective_coordination_number": 5.35, "oxygen_bond_angstrom": 2.267, "share_of_its_oxygens_on_Si": 0.42, "share_of_its_oxygens_on_Hf": 0.58}, "Ti": {"effective_coordination_number": 4.49, "oxygen_bond_angstrom": 1.89, "share_of_its_oxygens_on_Si": 0.4, "share_of_its_oxygens_on_Hf": 0.6}}, "Si_O_Si_bridges": 40, "oxygens_on_one_Si": 16, "O_O_bonds": 0}, "structure_from_the_learned_potentials": {"cell_angstrom": [10.5, 10.5, 29.0], "elements": "Si Si Si O O O O O Si O O O O O O O O O Si O Si O O O Si O O O O O Si O Si O O Si Si O Si Si Si O O O Si O O O Si O O Si O Si Si O O O O O O O O Si O O O Si Si O Si Si Hf O O Hf Hf O Hf O O O O O O Hf O Hf O Hf Hf O O Hf Hf O O O O Hf O O Hf O O O O Hf Hf Hf O Hf O O O O O Hf O O O O O Hf O Hf Hf O Hf O O O Hf O Hf O O O O O Hf O O O Ho O O Ti O O O Ho O O Ti O Ho O Ho O Ho Ho O O O", "tags": "101000110010010110110100101010110101100011110110011011010001100101011000122122212221121222221212122211121121112211112121112121221111222221211121111111111111111111111", "positions_angstrom": [[4.954, 9.464, 10.651], [5.356, 6.507, 5.866], [5.489, 1.717, 9.248], [4.18, 5.397, 5.705], [1.628, 4.806, 5.634], [1.114, 8.47, 7.8], [5.154, 2.914, 10.273], [8.009, 3.374, 11.938], [8.049, 5.33, 6.078], [6.78, 2.412, 8.531], [8.715, 1.802, 14.315], [6.089, 2.103, 6.014], [2.906, 4.525, 7.929], [3.381, 9.642, 10.244], [0.042, 10.028, 6.001], [10.308, 10.379, 17.57], [4.982, 3.763, 12.658], [6.75, 5.894, 5.273], [2.95, 5.587, 9.171], [5.183, 8.928, 12.147], [1.043, 8.726, 6.208], [5.499, 8.206, 9.731], [2.514, 9.02, 5.649], [9.442, 9.755, 8.334], [0.511, 1.994, 9.445], [4.476, 9.098, 7.552], [1.604, 5.773, 10.087], [7.927, 3.803, 6.586], [9.658, 5.79, 16.915], [8.487, 1.21, 6.783], [8.944, 3.742, 10.689], [1.375, 0.929, 10.27], [0.017, 8.71, 8.958], [10.216, 4.459, 11.515], [3.513, 2.834, 5.992], [10.472, 6.642, 15.75], [9.804, 0.681, 14.004], [0.571, 7.324, 5.548], [4.574, 1.642, 6.365], [4.758, 7.742, 8.386], [1.937, 10.04, 10.825], [0.462, 10.477, 14.982], [5.671, 0.373, 10.172], [2.17, 10.166, 12.421], [0.358, 5.767, 5.986], [9.517, 2.354, 9.996], [0.785, 9.007, 10.348], [5.62, 6.753, 7.449], [9.351, 6.058, 8.512], [1.369, 3.326, 9.791], [8.79, 4.857, 9.493], [4.083, 9.208, 5.971], [3.974, 5.112, 10.332], [1.272, 4.448, 10.974], [9.804, 0.37, 7.205], [9.643, 7.399, 9.32], [4.896, 7.964, 5.247], [0.142, 5.61, 7.607], [4.504, 1.344, 7.97], [8.982, 9.835, 13.525], [1.99, 4.231, 12.385], [0.369, 1.413, 7.91], [4.37, 0.25, 5.548], [5.182, 4.314, 11.115], [9.456, 5.36, 5.251], [6.917, 8.263, 14.354], [3.315, 7.041, 8.552], [8.391, 8.831, 14.677], [8.777, 9.814, 17.501], [8.207, 6.273, 7.398], [3.06, 4.377, 6.306], [7.349, 2.369, 6.995], [1.499, 3.286, 17.061], [9.823, 5.249, 23.697], [6.327, 8.056, 23.752], [7.974, 5.404, 19.349], [1.077, 9.207, 23.321], [9.825, 10.499, 23.698], [8.074, 3.956, 23.326], [10.383, 3.349, 15.97], [1.075, 7.737, 21.931], [1.074, 5.213, 21.739], [2.824, 5.249, 23.692], [6.77, 3.871, 19.841], [7.958, 0.086, 18.695], [2.825, 1.374, 22.222], [10.15, 9.161, 20.001], [8.077, 9.206, 23.326], [6.322, 2.806, 23.753], [6.324, 1.37, 22.228], [1.074, 3.957, 23.321], [8.073, 2.486, 21.939], [5.527, 3.504, 15.592], [2.826, 6.623, 22.223], [8.056, 2.211, 19.379], [4.583, 10.462, 21.74], [5.55, 9.089, 19.498], [2.826, 8.059, 23.748], [4.58, 5.214, 21.741], [4.575, 3.957, 23.323], [4.54, 2.376, 18.274], [2.881, 7.017, 19.985], [0.924, 0.279, 19.559], [8.076, 7.736, 21.937], [1.294, 4.94, 18.404], [8.13, 4.322, 14.777], [8.074, 5.21, 21.742], [4.712, 7.29, 19.165], [5.215, 5.34, 16.565], [1.6, 9.797, 16.567], [4.578, 7.738, 21.934], [9.823, 1.371, 22.225], [2.007, 9.346, 18.493], [9.754, 1.361, 20.2], [9.349, 3.927, 19.63], [6.587, 6.789, 20.056], [8.074, 10.461, 21.743], [4.309, 1.887, 16.21], [6.324, 5.247, 23.7], [4.618, 0.043, 17.298], [4.87, 7.397, 17.155], [7.137, 5.28, 17.382], [1.073, 10.462, 21.739], [8.24, 8.79, 19.966], [9.828, 8.059, 23.749], [4.66, 0.362, 19.304], [4.579, 9.207, 23.323], [1.073, 2.486, 21.932], [0.942, 3.862, 19.992], [3.208, 4.04, 16.284], [6.194, 1.433, 20.122], [8.558, 8.284, 18.064], [6.326, 6.621, 22.226], [4.576, 2.488, 21.933], [9.824, 6.622, 22.224], [6.326, 10.497, 23.702], [2.826, 10.5, 23.691], [5.584, 0.902, 14.968], [2.823, 2.809, 23.747], [3.003, 9.765, 15.075], [4.699, 3.653, 19.784], [2.853, 0.833, 20.118], [9.825, 2.809, 23.75], [3.146, 2.061, 14.262], [10.079, 3.752, 13.714], [0.458, 1.582, 13.224], [6.23, 5.524, 11.346], [8.648, 4.204, 16.478], [2.244, 1.36, 16.637], [4.643, 5.237, 18.571], [0.654, 5.622, 14.704], [3.38, 4.33, 14.009], [4.787, 6.072, 14.628], [9.41, 7.625, 14.963], [2.101, 0.621, 13.937], [2.853, 3.651, 20.403], [5.193, 9.32, 15.603], [8.129, 2.734, 17.494], [0.914, 7.313, 18.908], [0.948, 7.719, 16.599], [5.86, 6.99, 12.854], [6.714, 2.668, 13.862], [1.058, 2.279, 18.757], [8.149, 9.806, 16.006], [9.499, 6.678, 20.062]]}, "structure_after_r2SCAN": {"cell_angstrom": [10.5, 10.5, 29.0], "elements": "Si Si Si O O O O O Si O O O O O O O O O Si O Si O O O Si O O O O O Si O Si O O Si Si O Si Si Si O O O Si O O O Si O O Si O Si Si O O O O O O O O Si O O O Si Si O Si Si Hf O O Hf Hf O Hf O O O O O O Hf O Hf O Hf Hf O O Hf Hf O O O O Hf O O Hf O O O O Hf Hf Hf O Hf O O O O O Hf O O O O O Hf O Hf Hf O Hf O O O Hf O Hf O O O O O Hf O O O Ho O O Ti O O O Ho O O Ti O Ho O Ho O Ho Ho O O O", "tags": "101000110010010110110100101010110101100011110110011011010001100101011000122122212221121222221212122211121121112211112121112121221111222221211121111111111111111111111", "positions_angstrom": [[4.888, 9.54, 10.596], [5.356, 6.507, 5.866], [5.471, 1.75, 9.226], [4.18, 5.397, 5.705], [1.628, 4.806, 5.634], [1.114, 8.47, 7.8], [5.072, 2.987, 10.163], [7.804, 3.36, 11.729], [8.049, 5.33, 6.078], [6.78, 2.412, 8.531], [8.718, 1.982, 14.091], [6.089, 2.103, 6.014], [2.906, 4.525, 7.929], [3.348, 9.716, 10.102], [0.042, 10.028, 6.001], [10.194, 10.587, 17.236], [5.017, 3.893, 12.525], [6.75, 5.894, 5.273], [2.904, 5.603, 9.156], [5.032, 9.048, 12.116], [1.043, 8.726, 6.208], [5.467, 8.232, 9.754], [2.514, 9.02, 5.649], [9.442, 9.755, 8.334], [0.461, 2.023, 9.415], [4.476, 9.098, 7.552], [1.526, 5.826, 10.022], [7.927, 3.803, 6.586], [9.516, 6.043, 16.615], [8.487, 1.21, 6.783], [8.822, 3.719, 10.565], [1.366, 1.0, 10.238], [0.017, 8.71, 8.958], [10.053, 4.508, 11.39], [3.513, 2.834, 5.992], [10.368, 6.846, 15.452], [9.753, 0.842, 13.705], [0.571, 7.324, 5.548], [4.574, 1.642, 6.365], [4.758, 7.742, 8.386], [1.926, 10.1, 10.738], [0.38, 10.603, 14.681], [5.661, 0.42, 10.16], [2.186, 10.232, 12.319], [0.358, 5.767, 5.986], [9.456, 2.327, 9.949], [0.77, 9.046, 10.34], [5.62, 6.753, 7.449], [9.351, 6.058, 8.512], [1.261, 3.392, 9.721], [8.722, 4.822, 9.374], [4.083, 9.208, 5.971], [3.873, 5.163, 10.379], [1.12, 4.514, 10.885], [9.804, 0.37, 7.205], [9.647, 7.39, 9.336], [4.896, 7.964, 5.247], [0.142, 5.61, 7.607], [4.504, 1.344, 7.97], [8.916, 10.03, 13.168], [1.78, 4.297, 12.323], [0.369, 1.413, 7.91], [4.37, 0.25, 5.548], [5.2, 4.392, 10.978], [9.456, 5.36, 5.251], [6.871, 8.41, 14.036], [3.315, 7.041, 8.552], [8.328, 9.025, 14.328], [8.653, 10.051, 17.137], [8.207, 6.273, 7.398], [3.06, 4.377, 6.306], [7.349, 2.369, 6.995], [1.443, 3.499, 16.754], [9.635, 5.503, 23.317], [6.138, 8.31, 23.372], [7.8, 5.644, 19.012], [0.888, 9.461, 22.941], [9.637, 10.753, 23.318], [7.886, 4.211, 22.946], [10.285, 3.56, 15.761], [0.887, 7.991, 21.551], [0.885, 5.467, 21.359], [2.635, 5.504, 23.313], [6.585, 4.104, 19.484], [7.809, 0.335, 18.304], [2.637, 1.628, 21.843], [9.946, 9.402, 19.654], [7.889, 9.46, 22.946], [6.134, 3.061, 23.373], [6.136, 1.624, 21.848], [0.886, 4.211, 22.941], [7.884, 2.74, 21.559], [5.452, 3.693, 15.342], [2.637, 6.878, 21.843], [7.873, 2.442, 19.001], [4.395, 10.717, 21.36], [5.41, 9.324, 19.161], [2.638, 8.314, 23.368], [4.392, 5.468, 21.361], [4.387, 4.211, 22.943], [4.312, 2.602, 17.954], [2.701, 7.258, 19.621], [0.744, 0.51, 19.199], [7.887, 7.99, 21.557], [1.16, 5.173, 18.062], [8.089, 4.515, 14.483], [7.886, 5.464, 21.363], [4.539, 7.542, 18.788], [5.091, 5.549, 16.236], [1.504, 9.946, 16.26], [4.389, 7.992, 21.555], [9.634, 1.625, 21.846], [1.873, 9.554, 18.195], [9.577, 1.619, 19.827], [9.167, 4.166, 19.202], [6.403, 7.037, 19.686], [7.886, 10.715, 21.363], [4.241, 2.058, 15.887], [6.136, 5.501, 23.32], [4.564, 0.25, 16.956], [4.75, 7.644, 16.794], [7.005, 5.501, 17.05], [0.885, 10.717, 21.359], [8.03, 9.042, 19.586], [9.64, 8.313, 23.369], [4.487, 0.589, 18.953], [4.39, 9.461, 22.944], [0.884, 2.74, 21.552], [0.762, 4.103, 19.626], [3.122, 4.307, 15.945], [6.02, 1.656, 19.746], [8.398, 8.527, 17.696], [6.138, 6.875, 21.847], [4.387, 2.742, 21.553], [9.636, 6.876, 21.844], [6.137, 10.751, 23.322], [2.638, 10.754, 23.311], [5.544, 1.084, 14.656], [2.635, 3.064, 23.367], [2.959, 9.972, 14.845], [4.51, 3.903, 19.436], [2.675, 1.075, 19.756], [9.637, 3.063, 23.37], [3.143, 2.257, 13.98], [10.085, 3.915, 13.563], [0.434, 1.75, 12.971], [6.25, 5.606, 11.085], [8.532, 4.431, 16.201], [2.131, 1.568, 16.27], [4.492, 5.488, 18.23], [0.558, 5.799, 14.451], [3.357, 4.494, 13.73], [4.734, 6.25, 14.287], [9.374, 7.85, 14.621], [2.051, 0.836, 13.717], [2.672, 3.914, 20.083], [5.115, 9.511, 15.214], [7.924, 2.931, 17.116], [0.735, 7.547, 18.589], [0.85, 7.907, 16.31], [5.833, 7.1, 12.578], [6.703, 2.818, 13.674], [0.92, 2.51, 18.425], [8.072, 10.032, 15.626], [9.328, 6.916, 19.702]]}, "notes_on_the_results": {"known_limit": "Where our DFT code holds a lanthanide's 4f shell in the core, it uses pslibrary's PAW files with an added f projector. That projector was set by agreement with VASP, so a repeat in VASP isn't wholly independent. "}, "run_times": ["melt and quench of 2 cells with the learned potential PET-MAD, 64 runs (165 atoms): 2,099 to 6,058 s each on 4 vCPUs (AMD EPYC, Intel Xeon).", "r²SCAN relaxation in our DFT code, 128 runs (165 atoms): 140 to 911 s each on 16 vCPUs (AMD EPYC, Intel Xeon).", "HSE06 single point in our DFT code, 4 runs (165 atoms): 481 to 736 s each on 16 vCPUs (AMD EPYC)."]}